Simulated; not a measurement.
{"formula": "Rb2NaPBr6", "space_group": "Fm-3m", "property": "band gap", "method": {"name": "HSE06, without phonons or spin–orbit coupling, but for the values that name the coupling", "program": "dft", "known_error": "In our tests on 150 semiconductors to which it gave 1 to 4 eV, HSE06 missed the measured gap by 0.3 eV on average, and was up to about 1 eV too narrow in ionic ones."}, "structure": {"cell": {"a": 10.756}, "sites": [["Rb", "8c", 0.25, 0.25, 0.25], ["Na", "4a", 0, 0, 0], ["P", "4b", 0.5, 0.5, 0.5], ["Br", "24e", 0.2622, 0, 0]], "relaxed_in": "r²SCAN+rVV10", "starting_structure": "a calculated one from the Alexandria database"}, "values": {"band_gap_eV": 2.79, "gap_type": "indirect", "valence_top_at": "W", "conduction_bottom_at": "L", "least_direct_gap_eV": 3.06, "least_direct_gap_at": "L", "band_gap_with_spin_orbit_eV": 2.76}, "ground_state": {"method": "r²SCAN+rVV10", "program": "dft", "energy_above_hull_meV_per_atom": 55, "band_gap_eV": 2.32, "magnetic_order": "none"}, "notes_on_the_results": {"notes": ["The gap with spin–orbit coupling is HSE06's, less the 0.03 eV that the coupling takes from the gap in r²SCAN on this structure."]}, "run_times": {"this_property": ["HSE06 single point with band energies (10 atoms, 3×3×3 k-mesh, bands at 3 k-points): 25 s on 16 vCPUs (Intel Xeon).", "r²SCAN single point, 2 runs (10 atoms): 7 s (3×3×3 k-mesh) and 9 s (5×5×5 k-mesh) on 4 vCPUs (Intel Xeon).", "r²SCAN single point with band energies, 2 runs (10 atoms, 3×3×3 k-mesh): 12 s (bands at 22 k-points) and 14 s (bands at 13 k-points) on 4 vCPUs (Intel Xeon).", "r²SCAN+SOC single point with band energies (10 atoms, 3×3×3 k-mesh, with a search for the band edges over many further k-points): 9 s on 16 vCPUs (Intel Xeon).", "Together these used 12 vCPU-minutes.", "Of these, the runs added for a study of the band edges with spin–orbit coupling (methods run: r²SCAN, r²SCAN+SOC) used 5.2 vCPU-minutes.", "A calculation may also rest on runs that weren't added for it."]}}